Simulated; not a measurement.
{"formula": "In2HfI4Br2", "space_group": "C2/m", "property": "orbital make-up of the electronic states", "method": {"name": "r²SCAN+rVV10, with Löwdin's projections of the states", "program": "our DFT code", "known_error": "In our tests on 61 crystals, our DFT code and VASP agreed within 0.05 eV on a centre and 1 point on a share nine times in ten, but another choice of orbitals often changes a share by 10 to 60% of itself, and typically moves a centre by 0.1 eV, or by 0.3 for an early metal's d and 0.7 for a metal's p."}, "notes": ["Our DFT code projects the states on free atoms' orbitals, made orthogonal by Löwdin's method, and our own script averages over energy, so counts and shares are approximate.", "A shell's centre is the mean energy of the middle 80% of its filled states, over all its element's atoms, and its marks are the means around their 10% and 90% points. Its count includes its share of the bonds, so a formally empty shell has one too.", "Energies are from the valence-band top, and states are counted down to −17 eV. A shell may have gaps between its marks, so its centre is a mean and needn't be a level. Weight in a distant band can pull a mark far out, and the centre too.", "The shares of the highest filled and the lowest empty state are means over any states that are degenerate with them. Those within 0.3 eV can differ, since a flatter band nearby can outweigh that state.", "The rest of the states lies in shells that aren't named, such as most elements' outer s, or in no orbital, as between the atoms. Most metals' empty p shells aren't projected on, so their neighbours' counts and shares take in part of that weight.", "These states are calculated without spin–orbit coupling, which would split Br 4p, Hf 5d, I 5p and In 5p.", "The remaining notes are on the crystal's structure and ground state.", "The gap of a halide in r²SCAN+rVV10 is typically 25 to 35% too narrow, by our tests."], "values": {"filled_shells": {"In 5s": {"electrons_per_atom": 2.0, "centre_eV": -2.53, "lower_mark_eV": -4.2, "upper_mark_eV": -0.3}, "In 5p": {"electrons_per_atom": 0.9, "centre_eV": null, "lower_mark_eV": null, "upper_mark_eV": -0.8}, "Hf 5d": {"electrons_per_atom": 2.6, "centre_eV": null, "lower_mark_eV": null, "upper_mark_eV": -1.3}, "I 5p": {"electrons_per_atom": 5.2, "centre_eV": -1.76, "lower_mark_eV": -3.6, "upper_mark_eV": -0.5}, "Br 4p": {"electrons_per_atom": 5.3, "centre_eV": -2.27, "lower_mark_eV": -3.8, "upper_mark_eV": -0.8}}, "shares_within_0.3_eV_of_the_valence_band_top_percent": {"I 5p": 54, "In 5s": 28, "Br 4p": 13, "In 5p": 2, "Hf 5d": 1, "the rest": 1}, "shares_within_0.3_eV_of_the_conduction_band_bottom_percent": {"Hf 5d": 75, "In 5p": 13, "I 5p": 9, "the rest": 3}, "shares_of_the_highest_filled_state_percent": {"I 5p": 58, "In 5s": 31, "Br 4p": 9, "In 5p": 1}, "shares_of_the_lowest_empty_state_percent": {"Hf 5d": 81, "In 5p": 11, "I 5p": 5, "the rest": 4}}, "structure": {"cell": {"a": 12.983, "b": 7.965, "c": 7.997, "beta": 127.76}, "sites": [["In", "4i", 0.2435, 0, 0.7495], ["Hf", "2a", 0, 0, 0], ["I", "8j", 0.0438, 0.2509, 0.7959], ["Br", "4i", 0.2441, 0, 0.3166]], "relaxed_in": "r²SCAN+rVV10", "starting_structure": "a calculated one from the Alexandria database"}, "ground_state": {"method": "r²SCAN+rVV10", "program": "our DFT code", "energy_above_hull_meV_per_atom": 16, "magnetic_order": "none"}, "notes_on_the_results": {"notes": ["Part of In 5p lies far down, among the s bands, which pull its lower mark down to −12.4 eV, and can pull its centre too, which comes out at −3.71 eV, so neither is given as a value.", "Part of Hf 5d lies far down, among the s bands, which pull its lower mark down to −10.1 eV, and can pull its centre too, which comes out at −3.15 eV, so neither is given as a value."]}, "run_times": {"this_property": ["Our DFT code, r²SCAN+rVV10 single point with density of states (9 atoms, 5×5×5 k-mesh, 10×10×10 k-mesh for the density of states): 63 s on 16 vCPUs (Intel Xeon)."]}}